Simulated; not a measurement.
{"material": "amorphous SiO₂/largely crystalline HfO₂ with an oxide layer of 75% Ge and 25% Ta", "family": "dipole layers between amorphous silica and largely crystalline hafnia", "design": {"dopant": "Ta", "codopant": "Ge", "share": 75}, "added_cations_1e14_per_cm2": {"Ge": 5.44, "Ta": 1.81}, "method": "Learned potentials made this structure. NEP89 quenched the two films, and PET-MAD relaxed them, and then, with every mass set to 25 u, melted the middle of the stack at 5000 K, held it at 3200 K for 4.5 ps, cooled it to 1400 K in 9 ps and then to 100 K, and relaxed it. r²SCAN at 500 eV (PAW, Γ point, dipole correction) then relaxed it for up to 12 steps, towards 0.12 eV/Å. Atoms tagged 0 stayed where the potentials put them, and those tagged 2 moved as one body. The undoped stacks' and crystalline oxides' values were calculated beforehand in the DFT code, with the same PAW files. A threshold shift is the vacuum step of a blank, which is the same stack with a layer of HfO₂, less this stack's.", "check_against_measurements": "This method missed its check: for six elements, differences between mean shifts were 0.32 V off, where 0.25 was allowed and predicting no change gives 0.44. That supports a large change's direction, and not its size. The other quantities are unchecked. No measured shift was compared for Ge.", "limits": "There is no silicon channel, gate metal or fixed charge, and the layer was put at the interface by hand. The potentials have no explicit long-range electrostatics. PET-MAD's energies favour large dipoles more than r²SCAN's do, so it probably exaggerates differences between layers. The slab's free faces can set its gap. The melt's height is fixed by an assumed volume for each oxide, which the added thickness mostly repeats.", "note": "This is one small glass. Its step scatters from glass to glass by 0.6 to 1.2 V, depending on the layer, so only the mean of many is a prediction. A state's shares are as the DFT code divides it among the atoms, and another division would give other shares.", "zero_of_the_shifts": "The blank only adds HfO₂ to HfO₂, which should shift nothing, yet its vacuum step lies 0.26 ± 0.05 V from that of the stack with no layer, for an unknown cause. So the zero of these shifts is unsure by about that much, and those from the blank were mostly more negative than the measured ones. This layer's mean shift is negative from the blank and positive from the stack with no layer, so the calculation doesn't show which way it moves a threshold.", "threshold_shift_of_all_cells_V": {"mean": -0.209, "standard_error": 0.072, "cells": 126, "mean_from_the_stack_with_no_layer": 0.06}, "r2SCAN": {"vacuum_step_hafnia_less_silica_eV": -1.044, "slab_gap_eV": 3.624, "highest_filled_state_shares": {"Si": 0.0, "O": 0.94, "Hf": 0.05, "Ta": 0.01, "Ge": 0.0}, "lowest_empty_state_shares": {"Si": 0.01, "O": 0.38, "Hf": 0.19, "Ta": 0.36, "Ge": 0.05}, "threshold_shift_V": -0.869, "largest_force_left_eV_per_angstrom": 0.419, "dopants": {"Ge": {"effective_coordination_number": 4.37, "oxygen_bond_angstrom": 1.797, "share_of_its_oxygens_on_Si": 0.43, "share_of_its_oxygens_on_Hf": 0.43}, "Ta": {"effective_coordination_number": 5.31, "oxygen_bond_angstrom": 1.965, "share_of_its_oxygens_on_Si": 0.27, "share_of_its_oxygens_on_Hf": 0.64}}, "Si_O_Si_bridges": 39, "oxygens_on_one_Si": 18, "O_O_bonds": 0}, "structure_from_the_learned_potentials": {"cell_angstrom": [10.5, 10.5, 29.0], "elements": "Si Si O O O O Si Si O Si Si Si O O Si O O O O O Si Si Si O Si Si O O Si Si O Si O O O O O Si Si O O O O O O O O O O O Si O Si O O O Si O O O Si O O O O O O O O Si Si O O O O O O O O Hf Hf O Hf Hf O O Hf O O Hf Hf O O O Hf O O O O O O O Hf O O Hf Hf Hf Hf O O Hf Hf O O O Hf Hf O O O O O O Hf O O Hf Hf O O O O Hf O O Hf O O O Hf O Hf O Ta Ta Ge O Ge O O Ge O O O Ge O Ge O O O O Ge O O O O O O", "tags": "0101000101110111110101010110000011101111000110111011010110100001100110101222221122222221122112121212111111122221122122211121221212122111112211111111111111111111111111111", "positions_angstrom": [[0.085, 1.847, 6.137], [1.16, 8.295, 9.176], [5.733, 1.923, 8.799], [1.63, 2.799, 11.079], [9.48, 2.924, 5.506], [9.494, 8.159, 6.077], [8.336, 3.964, 6.132], [9.506, 0.783, 13.671], [6.788, 7.422, 5.847], [3.222, 3.072, 11.134], [6.806, 1.874, 10.064], [3.986, 0.507, 12.674], [6.843, 3.628, 5.558], [2.961, 7.328, 11.681], [3.412, 8.64, 10.804], [1.736, 5.123, 9.854], [6.262, 5.837, 12.191], [6.927, 8.567, 12.062], [8.656, 5.58, 6.028], [8.8, 10.466, 12.44], [0.212, 9.227, 6.428], [0.695, 4.101, 10.653], [4.4, 2.756, 8.404], [9.986, 6.712, 15.484], [8.275, 7.118, 6.509], [8.773, 7.66, 9.605], [10.446, 10.385, 14.609], [4.267, 8.167, 5.065], [3.259, 9.254, 5.816], [3.869, 7.798, 8.184], [1.657, 8.867, 5.704], [5.261, 3.991, 5.819], [1.804, 1.673, 15.597], [8.203, 6.692, 10.768], [1.973, 9.21, 10.255], [4.216, 2.88, 5.194], [4.133, 9.736, 11.7], [8.387, 3.228, 14.886], [7.408, 7.003, 12.165], [3.744, 3.395, 9.681], [1.594, 2.156, 5.588], [10.28, 0.24, 5.941], [2.362, 7.375, 8.612], [4.487, 8.162, 9.651], [0.503, 7.083, 17.912], [8.092, 7.309, 8.129], [6.684, 0.493, 10.924], [4.089, 1.921, 11.825], [8.306, 1.763, 9.412], [3.715, 9.208, 7.386], [8.47, 7.08, 15.094], [8.456, 9.198, 10.056], [5.203, 6.975, 5.744], [8.301, 6.862, 13.5], [8.313, 3.641, 7.713], [0.633, 5.1, 12.005], [7.73, 9.831, 11.392], [0.012, 2.103, 7.738], [10.404, 7.423, 9.713], [4.516, 6.73, 7.184], [3.172, 1.799, 5.865], [5.078, 5.465, 5.119], [3.427, 1.845, 7.476], [7.533, 6.145, 16.037], [9.945, 3.691, 9.782], [3.462, 0.288, 5.308], [4.916, 3.97, 7.431], [8.036, 3.97, 13.441], [6.597, 3.17, 11.067], [9.313, 2.744, 8.606], [0.841, 6.883, 16.322], [0.502, 9.185, 8.046], [8.404, 1.636, 14.504], [4.253, 4.176, 22.122], [1.777, 2.421, 23.879], [4.586, 5.926, 23.933], [9.835, 2.418, 23.934], [1.777, 5.923, 23.88], [4.779, 0.963, 18.514], [6.885, 7.885, 19.73], [3.143, 9.423, 22.406], [7.026, 9.424, 23.878], [5.731, 7.672, 23.508], [0.479, 4.168, 23.509], [4.253, 0.674, 22.123], [1.725, 7.673, 21.921], [0.478, 7.669, 23.508], [2.692, 3.391, 18.046], [2.918, 2.483, 20.28], [0.481, 0.669, 23.509], [8.394, 9.422, 22.406], [8.151, 4.245, 18.33], [5.429, 9.421, 20.114], [9.505, 0.67, 22.121], [4.075, 9.516, 18.482], [6.976, 7.669, 21.921], [2.325, 3.554, 14.158], [1.777, 9.421, 23.879], [7.889, 0.809, 18.269], [7.027, 5.924, 23.881], [3.23, 7.695, 18.097], [2.869, 9.374, 20.248], [6.736, 4.164, 19.847], [6.193, 5.954, 18.694], [2.822, 5.764, 20.214], [9.394, 5.982, 18.736], [1.596, 4.14, 19.79], [3.142, 5.925, 22.407], [5.728, 0.672, 23.509], [4.585, 9.422, 23.933], [7.023, 2.421, 23.878], [0.88, 10.425, 16.417], [1.112, 3.523, 16.472], [9.836, 5.92, 23.931], [1.726, 4.172, 21.923], [7.956, 9.509, 20.303], [8.392, 2.419, 22.407], [8.393, 5.92, 22.406], [4.583, 2.425, 23.935], [0.152, 4.215, 18.193], [2.145, 0.039, 18.093], [9.789, 9.724, 17.263], [9.503, 4.168, 22.123], [8.045, 2.492, 20.267], [3.143, 2.424, 22.406], [6.975, 0.671, 21.922], [5.518, 2.534, 20.268], [5.728, 4.173, 23.51], [9.269, 2.426, 18.556], [6.973, 4.174, 21.923], [8.059, 5.97, 20.325], [1.726, 0.674, 21.922], [9.504, 7.671, 22.119], [1.703, 7.531, 19.673], [7.166, 3.546, 15.92], [0.268, 2.162, 19.87], [6.557, 0.648, 19.88], [3.963, 9.566, 16.342], [4.254, 7.674, 22.12], [9.835, 9.42, 23.933], [1.252, 0.287, 19.888], [0.31, 5.91, 20.116], [3.686, 7.387, 15.882], [0.365, 9.1, 19.91], [7.9, 9.496, 17.175], [6.305, 5.001, 16.95], [3.693, 4.638, 13.805], [3.4, 4.568, 11.923], [1.618, 1.893, 13.875], [3.286, 6.246, 14.12], [9.856, 3.687, 15.45], [2.145, 5.866, 11.417], [5.445, 3.632, 18.131], [1.704, 8.182, 15.827], [5.214, 3.784, 13.69], [6.554, 4.137, 12.562], [6.68, 0.033, 16.044], [4.168, 2.583, 18.923], [8.13, 8.587, 15.501], [5.038, 0.443, 13.874], [1.707, 5.515, 16.219], [4.754, 5.64, 16.217], [5.34, 9.82, 15.225], [0.033, 1.716, 17.2], [6.183, 8.836, 17.948], [5.186, 8.141, 14.743], [0.06, 1.948, 13.095], [8.373, 7.724, 18.293], [2.457, 0.539, 13.186]]}, "structure_after_r2SCAN": {"cell_angstrom": [10.5, 10.5, 29.0], "elements": "Si Si O O O O Si Si O Si Si Si O O Si O O O O O Si Si Si O Si Si O O Si Si O Si O O O O O Si Si O O O O O O O O O O O Si O Si O O O Si O O O Si O O O O O O O O Si Si O O O O O O O O Hf Hf O Hf Hf O O Hf O O Hf Hf O O O Hf O O O O O O O Hf O O Hf Hf Hf Hf O O Hf Hf O O O Hf Hf O O O O O O Hf O O Hf Hf O O O O Hf O O Hf O O O Hf O Hf O Ta Ta Ge O Ge O O Ge O O O Ge O Ge O O O O Ge O O O O O O", "tags": "0101000101110111110101010110000011101111000110111011010110100001100110101222221122222221122112121212111111122221122122211121221212122111112211111111111111111111111111111", "positions_angstrom": [[0.085, 1.847, 6.137], [1.132, 8.24, 9.175], [5.733, 1.923, 8.799], [1.512, 2.711, 11.098], [9.48, 2.924, 5.506], [9.494, 8.159, 6.077], [8.336, 3.964, 6.132], [9.227, 0.456, 13.596], [6.788, 7.422, 5.847], [3.114, 2.932, 11.158], [6.783, 1.757, 10.038], [3.741, 0.3, 12.642], [6.843, 3.628, 5.558], [2.974, 7.211, 11.75], [3.363, 8.462, 10.819], [1.785, 5.188, 10.23], [6.104, 5.592, 12.026], [6.734, 8.319, 11.91], [8.656, 5.58, 6.028], [8.558, 10.212, 12.349], [0.212, 9.227, 6.428], [0.661, 4.123, 10.761], [4.4, 2.756, 8.404], [9.312, 6.082, 15.654], [8.275, 7.118, 6.509], [8.765, 7.535, 9.593], [10.074, 9.944, 14.495], [4.267, 8.167, 5.065], [3.259, 9.254, 5.816], [3.869, 7.798, 8.184], [1.657, 8.867, 5.704], [5.261, 3.991, 5.819], [1.383, 1.192, 15.553], [8.158, 6.508, 10.692], [1.925, 9.093, 10.312], [4.216, 2.88, 5.194], [4.098, 9.59, 11.676], [8.034, 2.806, 14.848], [7.24, 6.763, 12.01], [3.699, 3.279, 9.72], [1.594, 2.156, 5.588], [10.28, 0.24, 5.941], [2.362, 7.375, 8.612], [4.479, 8.079, 9.66], [-0.035, 6.554, 17.889], [8.092, 7.309, 8.129], [6.572, 0.311, 10.757], [3.925, 1.733, 11.874], [8.308, 1.761, 9.434], [3.715, 9.208, 7.386], [7.916, 6.566, 14.99], [8.387, 9.047, 10.019], [5.203, 6.975, 5.744], [8.062, 6.558, 13.386], [8.313, 3.641, 7.713], [0.493, 4.919, 12.223], [7.53, 9.61, 11.274], [0.012, 2.103, 7.738], [10.379, 7.338, 9.66], [4.516, 6.73, 7.184], [3.172, 1.799, 5.865], [5.078, 5.465, 5.119], [3.427, 1.845, 7.476], [6.788, 5.604, 15.68], [9.982, 3.73, 9.745], [3.462, 0.288, 5.308], [4.916, 3.97, 7.431], [7.774, 3.702, 13.508], [6.498, 2.953, 11.113], [9.313, 2.744, 8.606], [0.253, 6.365, 16.294], [0.502, 9.185, 8.046], [8.075, 1.238, 14.427], [3.596, 3.576, 22.012], [1.12, 1.821, 23.77], [3.928, 5.326, 23.824], [9.178, 1.818, 23.824], [1.12, 5.323, 23.77], [4.218, 0.393, 18.415], [6.267, 7.313, 19.61], [2.486, 8.823, 22.297], [6.368, 8.824, 23.768], [5.074, 7.072, 23.398], [-0.178, 3.568, 23.399], [3.596, 0.074, 22.013], [1.068, 7.073, 21.811], [-0.179, 7.069, 23.398], [2.174, 2.878, 17.986], [2.295, 1.865, 20.164], [-0.176, 0.069, 23.399], [7.736, 8.822, 22.296], [7.618, 3.699, 18.22], [4.802, 8.832, 20.044], [8.848, 0.07, 22.012], [3.473, 8.965, 18.409], [6.319, 7.069, 21.811], [2.156, 3.099, 14.301], [1.12, 8.821, 23.77], [7.357, 0.253, 18.207], [6.37, 5.324, 23.771], [2.723, 7.127, 17.909], [2.243, 8.758, 20.141], [6.164, 3.572, 19.698], [5.622, 5.396, 18.356], [2.194, 5.202, 20.102], [8.812, 5.418, 18.638], [0.998, 3.566, 19.706], [2.485, 5.325, 22.297], [5.071, 0.072, 23.399], [3.928, 8.822, 23.823], [6.366, 1.821, 23.768], [0.376, 9.959, 16.328], [0.694, 3.034, 16.407], [9.179, 5.32, 23.821], [1.068, 3.572, 21.814], [7.336, 8.914, 20.176], [7.735, 1.819, 22.298], [7.736, 5.32, 22.296], [3.926, 1.825, 23.825], [-0.361, 3.693, 18.112], [1.586, -0.504, 18.043], [9.27, 9.212, 17.15], [8.846, 3.568, 22.013], [7.421, 1.935, 20.131], [2.486, 1.824, 22.296], [6.318, 0.071, 21.812], [4.901, 1.983, 20.166], [5.071, 3.573, 23.4], [8.698, 1.875, 18.413], [6.316, 3.574, 21.814], [7.372, 5.384, 20.185], [1.068, 0.074, 21.812], [8.847, 7.071, 22.009], [1.06, 6.978, 19.633], [6.805, 2.964, 15.921], [-0.354, 1.596, 19.763], [5.963, 0.057, 19.758], [3.34, 9.102, 16.258], [3.597, 7.074, 22.01], [9.178, 8.82, 23.823], [0.626, -0.27, 19.796], [-0.346, 5.35, 20.07], [3.028, 6.942, 15.802], [-0.263, 8.547, 19.843], [7.382, 8.946, 17.116], [5.734, 4.395, 16.715], [3.499, 4.27, 14.049], [3.345, 4.278, 12.11], [1.363, 1.543, 13.836], [2.646, 5.826, 13.874], [9.476, 3.251, 15.444], [2.128, 5.713, 11.98], [4.889, 3.047, 17.977], [1.064, 7.677, 15.736], [5.106, 3.59, 13.777], [6.343, 3.931, 12.555], [6.16, -0.495, 16.025], [3.597, 2.012, 18.834], [7.58, 8.053, 15.448], [4.578, 0.142, 14.005], [1.229, 5.084, 16.143], [4.069, 4.903, 15.832], [4.787, 9.357, 15.202], [-0.478, 1.204, 17.098], [5.615, 8.34, 17.886], [4.607, 7.662, 14.739], [-0.212, 1.64, 13.112], [7.79, 7.155, 18.18], [2.159, 0.266, 12.995]]}, "run_times": ["melt and quench of 2 cells with the learned potential PET-MAD, 64 runs (169 atoms): 2,138 to 6,758 s each on 4 vCPUs (AMD EPYC, Intel Xeon).", "r²SCAN relaxation, 127 runs (169 atoms): 109 to 902 s each on 16 vCPUs (AMD EPYC, Intel Xeon).", "HSE06 single point, 4 runs (169 atoms): 449 to 876 s each on 16 vCPUs (AMD EPYC, Intel Xeon)."]}